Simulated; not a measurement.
{"formula": "RbCd(CO3)F", "space_group": "P-6c2", "property": "Pockels effect", "method": {"name": "r²SCAN perturbation theory for χ⁽²⁾, the Raman tensors, the Born charges and the vibrations at Γ, in a clamped cell at 0 K and at low optical frequency", "program": "The DFT code, with our own scripts for combining those by Veithen, Gonze and Ghosez's formula", "known_error": "In our tests on ten bulk crystals with gaps over 1.5 eV in r²SCAN, a main entry was typically 16% from the measured one and 0.6 to 1.3 times it, but three or four times off against films of AlN and GaN, and other entries were rougher."}, "notes": ["r is in Voigt's notation, with x along a and z along c. Symmetry gives the entries that aren't listed, and all change sign in the inverted crystal.", "Each largest value is over all polarisations of the light and directions of the field. The field's sense, which isn't given, is the one that makes r positive, and its parts' signs follow that.", "A field E changes the refractive index n by −n³rE/2.", "The remaining notes are on the crystal's structure and ground state.", "The gap in r²SCAN is typically 20 to 30% too narrow, by our tests."], "values": {"largest_r_pm_per_V": 2.49, "largest_n3r_pm_per_V": 11.0, "largest_n3r_over_the_permittivity_along_the_field_pm_per_V": 1.6, "of_the_largest_r": {"light_polarised": "along a", "field": "at θ = 90° from z and φ = 90° from x", "electrons_part_pm_per_V": 1.53, "ions_part_pm_per_V": 0.96, "clamped_permittivity_along_the_field": 6.84, "vibrations_that_give_most": [{"frequency_cm-1": 137, "part_pm_per_V": 0.91, "kinetic_energy": "92% on F"}, {"frequency_cm-1": 225, "part_pm_per_V": 0.13, "kinetic_energy": "57% on O, 28% on Cd and 14% on C"}, {"frequency_cm-1": 96, "part_pm_per_V": -0.13, "kinetic_energy": "68% on Rb and 25% on Cd"}]}, "r_pm_per_V": {"r22": -2.49}, "electrons_parts_pm_per_V": {"r22": -1.53}, "ions_parts_pm_per_V": {"r22": -0.96}, "refractive_indices_for_light_polarised": {"across c": 1.639, "along c": 1.516}}, "structure": {"cell": {"a": 5.215, "c": 9.093}, "sites": [["Rb", "2a", 0, 0, 0], ["Cd", "2d", "1/3", "2/3", 0.25], ["C", "2f", "2/3", "1/3", 0.25], ["O", "6k", 0.3952, 0.1231, 0.25], ["F", "2c", "1/3", "2/3", 0]], "relaxed_in": "r²SCAN", "starting_structure": "a measured one from the Crystallography Open Database"}, "ground_state": {"method": "r²SCAN", "program": "dft", "energy_above_hull_meV_per_atom": 0, "magnetic_order": "none"}, "notes_on_the_results": {"notes": ["The electrons' response keeps r²SCAN's own gap, which is about 3.8 eV on its k-mesh, though a mesh can miss the band edges. The cell is clamped, as above its acoustic resonances, so the part that a piezoelectric strain adds is left out.", "The product n³r is largest for about the same light and field as r.", "The ratio of n³r to the clamped permittivity along the field is largest for about the same light and field as r."]}, "run_times": {"this_property": ["r²SCAN DFPT Raman tensors and χ⁽²⁾ with their ground state (14 atoms, 18 k-points, 75-point k-mesh for the density and further k-points of its own for the field's response): 30 s on 16 vCPUs (AMD EPYC).", "r²SCAN DFPT Γ-point phonons, permittivity and Born charges with their ground state (14 atoms, 75 k-points, further k-points of its own for the field's response): 35 s on 16 vCPUs (AMD EPYC).", "Together these used 17 vCPU-minutes."]}}